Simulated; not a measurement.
{"material": "ScCo on AlN(10-10)", "family": "contacts to nitride semiconductors", "design": {"semiconductor": "AlN", "face": "(10-10)", "contact": "ScCo"}, "name": "ScCo on AlN(10-10)", "semiconductor": "AlN", "semiconductor_face": "(10-10)", "contact": "ScCo", "contact_structure": "relaxed from COD 1523971", "contact_space_group": "Pm-3m", "spin": "none, so any magnetic order is left out", "terminating_element": null, "segregated_element": null, "method": "Periodic cells of alternating semiconductor and contact, each with two interfaces and its own orientation of the contact, which takes the strain. The learned potential PET-MAD chose each cell's endings and arrangement. Our DFT code then relaxed all but the semiconductor's middle in r²SCAN (PAW, 480 eV). A barrier joins r²SCAN's Fermi level to the bulk's HSE06 band edges through the electrostatic potential in that middle, with spin–orbit coupling in the valence edge. It and the interface energy are means of the cell's two interfaces. The interface energy is against the bulk semiconductor and the strained contact, whose strain energy is the learned potential's, at the chemical potentials given, which are in the middle of any range that is left free, and against the pure element for any added atoms. That with no reservoir has each cell at the potentials that favour it least, of those that the two crystals allow. A relaxation has settled once its forces are under 0.12 eV/Å and the next step promises under 0.03 eV, or once they are under 0.35 eV/Å and two steps have gained under 0.03 eV.", "check_against_measurements": {"summary": "This method failed its comparison with measurements on such contacts. Against published electron barriers of 13 contacts on GaN and AlN, it was 1.16 eV off (root mean square), though studies of n-type and p-type layers differ by more than that among themselves. Within one study, the difference between two contacts was 1.00 eV off, which is worse than the 0.42 eV of predicting none. AlGaN₂, BN, most compounds and interface energies are unchecked. That comparison came before the search was made to favour stoichiometric faces, and a rerun of most of its cases was still worse than predicting none. The calculated gaps of GaN and AlN are 3.15 and 5.61 eV, against a measured 3.43 (Liu et al., MRS Proceedings) and 6.02 (Physical Review B 82, 075208, 2010). So these values are this method's, and aren't known to be a real contact's.", "properties": {}}, "notes": ["with one cell, the barrier is that of the arrangement found, and another search could give a different one", "every interface is clean and at 0 K; the search lets the outer 3 to 4 Å of each crystal mix, which for a reactive metal can take up most or all of the contact, as that may be only 11 Å thick", "the search is short and can miss the lowest arrangement, and the barriers have no image lowering or band bending", "the k-mesh is shifted to leave out the zone's centre, so states at a band's very edge aren't sampled; a negative barrier means that the Fermi level lies in the band, and its size is rough", "VASP supplied the band edges' small steps from the k-mesh to the true extrema, and the spin–orbit shift", "in choosing the cells, any more or less N than a stoichiometric face has was priced at whichever end of the semiconductor's range of chemical potentials favours it least"], "electron_barrier_eV": 2.2, "hole_barrier_eV": 3.41, "hse06_band_gap_eV": 5.61, "interface_energy_J_per_m2": 1.56, "interface_energy_with_no_reservoir_J_per_m2": 2.23, "values_are": "means over the cells", "cells_without_a_result": 0, "barrier_standard_error_eV": 0.27, "barrier_standard_error_is": "from the 0.27 eV by which such a contact's cells usually scatter", "chemical_potentials_against_the_elements_eV": {"Al": -1.63, "N": -1.63, "Sc": -0.32, "Co": -0.32}, "cells": [{"contact_face": "(100)", "contact_strains_percent": [5.7, -1.0], "area_angstrom2": 61.8, "formula": "Al70Co24N72Sc30", "electron_barrier_eV": 2.2, "hole_barrier_eV": 3.41, "interface_energy_J_per_m2": 1.56, "rough_electron_barriers_at_the_semiconductors_upper_and_lower_faces_from_the_field_in_its_middle_eV": [2.15, 2.25], "k_mesh": [4, 4, 1], "largest_force_eV_per_angstrom": 0.049, "relaxation_settled": true, "thickest_mixed_layer_angstrom": 0.0, "contact_atoms": 54, "contact_atoms_over_3.6_angstrom_from_the_semiconductors": 34, "structure_from_the_learned_potential": {"lattice_angstrom": [[6.212, 0.0, 0.0], [0.0, 9.947, 0.0], [-1.751, 4.79, 38.193]], "species": ["Sc", "Sc", "Sc", "Sc", "Sc", "Sc", "Co", "Co", "Co", "Co", "Co", "Co", "Sc", "Sc", "Sc", "Sc", "Sc", "Sc", "N", "N", "Al", "Al", "N", "N", "N", "N", "N", "N", "Al", "Al", "Al", "Al", "Al", "Al", "Al", "Al", "N", "N", "N", "N", "N", "N", "N", "N", "Al", "Al", "Al", "Al", "Al", "N", "Al", "N", "Al", "N", "Al", "N", "Al", "N", "Al", "N", "Al", "N", "Al", "N", "Al", "N", "Al", "N", "Al", "N", "Al", "N", "Al", "N", "Al", "N", "Al", "N", "Al", "N", "Al", "N", "Al", "N", "Al", "N", "Al", "N", "Al", "N", "Al", "N", "Al", "N", "Al", "N", "Al", "N", "Al", "N", "Al", "N", "Al", "N", "Al", "N", "Al", "N", "Al", "N", "Al", "N", "Al", "N", "Al", "N", "Al", "N", "Al", "N", "Al", "N", "Al", "N", "Al", "N", "Al", "N", "Al", "Al", "Al", "Al", "N", "N", "N", "N", "N", "N", "Al", "Al", "Al", "Al", "N", "N", "Al", "Al", "N", "N", "Al", "Al", "N", "N", "N", "N", "Al", "Al", "Al", "Al", "N", "N", "Sc", "Sc", "Sc", "Sc", "Sc", "Sc", "Co", "Co", "Co", "Co", "Co", "Co", "Sc", "Sc", "Sc", "Sc", "Sc", "Sc", "Co", "Co", "Co", "Co", "Co", "Co", "Sc", "Sc", "Sc", "Sc", "Sc", "Sc", "Co", "Co", "Co", "Co", "Co", "Co"], "cartesian_positions_angstrom": [[4.846, 3.433, -15.87], [1.74, 3.438, -15.869], [1.732, 6.699, -15.897], [4.838, 6.695, -15.896], [1.75, 0.11, -15.821], [4.856, 0.105, -15.819], [0.19, 8.432, -14.551], [3.29, 8.432, -14.551], [0.176, 1.65, -14.459], [3.282, 1.65, -14.459], [0.108, 5.131, -14.104], [3.214, 5.132, -14.104], [1.625, 3.082, -12.965], [4.731, 3.081, -12.965], [4.736, 7.12, -12.94], [1.63, 7.115, -12.938], [3.082, 0.062, -11.657], [6.188, 0.063, -11.657], [3.104, 7.883, -11.323], [-0.002, 7.883, -11.323], [0.018, 4.99, -11.267], [3.125, 4.99, -11.267], [3.108, 3.06, -11.222], [0.002, 3.06, -11.222], [4.635, 0.587, -10.392], [1.529, 0.587, -10.392], [1.566, 5.563, -10.352], [4.672, 5.563, -10.351], [1.549, 7.476, -10.254], [4.655, 7.476, -10.254], [4.654, 2.464, -10.241], [1.549, 2.464, -10.242], [4.653, 9.963, -8.56], [1.547, 9.963, -8.56], [1.557, 4.977, -8.516], [4.663, 4.977, -8.516], [1.552, 8.065, -8.512], [4.658, 8.065, -8.512], [1.553, 3.08, -8.5], [4.659, 3.08, -8.5], [6.206, 0.593, -7.651], [3.1, 0.593, -7.651], [0.003, 5.574, -7.64], [3.109, 5.574, -7.64], [3.105, 7.473, -7.601], [-0.001, 7.473, -7.601], [6.211, 2.486, -7.595], [3.105, 2.486, -7.595], [3.106, 0.015, -5.828], [3.106, 8.063, -5.836], [3.107, 4.988, -5.82], [3.106, 3.09, -5.833], [6.211, 0.015, -5.828], [6.212, 8.063, -5.836], [6.213, 4.988, -5.82], [6.212, 3.09, -5.833], [1.553, 7.475, -4.931], [1.553, 5.576, -4.931], [1.553, 2.501, -4.931], [1.553, 0.602, -4.931], [4.659, 7.475, -4.931], [4.659, 5.576, -4.931], [4.659, 2.501, -4.931], [4.659, 0.602, -4.931], [4.659, 0.014, -3.138], [4.659, 8.062, -3.138], [4.659, 4.988, -3.138], [4.659, 3.089, -3.138], [1.553, 0.014, -3.138], [1.553, 8.062, -3.138], [1.553, 4.988, -3.138], [1.553, 3.089, -3.138], [3.106, 7.475, -2.242], [3.106, 5.576, -2.242], [3.106, 2.501, -2.242], [3.106, 0.602, -2.242], [6.212, 7.475, -2.242], [6.212, 5.576, -2.242], [6.212, 2.501, -2.242], [6.212, 0.602, -2.242], [6.212, 0.014, -0.448], [6.212, 8.062, -0.448], [6.212, 4.988, -0.448], [6.212, 3.089, -0.448], [3.106, 0.014, -0.448], [3.106, 8.062, -0.448], [3.106, 4.988, -0.448], [3.106, 3.089, -0.448], [4.659, 7.475, 0.448], [4.659, 5.576, 0.448], [4.659, 2.501, 0.448], [4.659, 0.602, 0.448], [1.553, 7.475, 0.448], [1.553, 5.576, 0.448], [1.553, 2.501, 0.448], [1.553, 0.602, 0.448], [1.553, 0.014, 2.242], [1.553, 8.062, 2.242], [1.553, 4.988, 2.242], [1.553, 3.089, 2.242], [4.659, 0.014, 2.242], [4.659, 8.062, 2.242], [4.659, 4.988, 2.242], [4.659, 3.089, 2.242], [6.212, 7.475, 3.138], [6.212, 5.576, 3.138], [6.212, 2.501, 3.138], [6.212, 0.602, 3.138], [3.106, 7.475, 3.138], [3.106, 5.576, 3.138], [3.106, 2.501, 3.138], [3.106, 0.602, 3.138], [3.106, 0.014, 4.931], [3.106, 8.062, 4.931], [3.106, 4.988, 4.931], [3.106, 3.089, 4.931], [6.212, 0.014, 4.931], [6.212, 8.062, 4.931], [6.212, 4.988, 4.931], [6.212, 3.089, 4.931], [1.553, 7.481, 5.822], [1.552, 5.584, 5.82], [1.553, 2.492, 5.808], [1.553, 0.594, 5.861], [4.659, 7.481, 5.822], [4.658, 5.584, 5.82], [4.659, 2.492, 5.808], [4.658, 0.594, 5.861], [1.554, 4.986, 7.569], [4.659, 4.986, 7.569], [1.554, 9.952, 7.648], [4.66, 9.952, 7.648], [1.554, 3.078, 7.622], [4.66, 3.078, 7.622], [1.554, 8.065, 7.659], [4.66, 8.065, 7.659], [3.106, 5.601, 8.461], [0.0, 5.601, 8.461], [3.107, 2.455, 8.478], [0.002, 2.455, 8.478], [3.107, 7.495, 8.528], [0.001, 7.495, 8.528], [3.107, 0.567, 8.59], [0.001, 0.567, 8.59], [3.106, 4.938, 10.159], [6.212, 4.938, 10.159], [3.109, 3.081, 10.27], [0.003, 3.081, 10.27], [0.002, 10.004, 10.413], [3.108, 10.004, 10.413], [3.107, 8.048, 10.444], [0.001, 8.048, 10.444], [1.552, 5.394, 11.147], [4.658, 5.394, 11.147], [4.662, 2.648, 11.193], [1.557, 2.648, 11.193], [4.66, 7.265, 11.236], [1.554, 7.265, 11.236], [1.554, 0.728, 11.348], [4.66, 0.728, 11.348], [3.115, 4.996, 13.004], [0.009, 4.995, 13.004], [0.005, 1.299, 13.202], [3.111, 1.299, 13.202], [6.208, 8.319, 13.486], [3.103, 8.32, 13.485], [1.55, 3.181, 14.258], [4.656, 3.181, 14.258], [4.652, 6.604, 14.637], [1.546, 6.604, 14.637], [1.545, 9.827, 14.931], [4.651, 9.827, 14.931], [3.096, 4.864, 16.123], [6.202, 4.866, 16.123], [6.202, 1.618, 16.226], [3.096, 1.617, 16.228], [6.202, 8.17, 16.391], [3.096, 8.168, 16.39], [4.646, 6.471, 17.735], [4.647, 3.256, 17.68], [4.646, 9.887, 17.797], [1.541, 6.471, 17.735], [1.541, 3.256, 17.68], [1.54, 9.887, 17.797], [3.093, 4.876, 19.263], [3.09, 1.578, 19.266], [3.09, 8.194, 19.327], [6.199, 4.876, 19.262], [6.196, 1.577, 19.265], [6.196, 8.193, 19.328], [4.648, 6.552, 20.784], [4.647, 3.216, 20.756], [4.638, 9.853, 20.804], [1.542, 6.552, 20.784], [1.542, 3.216, 20.756], [1.532, 9.853, 20.804]]}, "structure_relaxed_in_r2scan": {"lattice_angstrom": [[6.212, 0.0, 0.0], [0.0, 9.947, 0.0], [-1.574, 4.784, 38.258]], "species": ["Sc", "Sc", "Sc", "Sc", "Sc", "Sc", "Co", "Co", "Co", "Co", "Co", "Co", "Sc", "Sc", "Sc", "Sc", "Sc", "Sc", "N", "N", "Al", "Al", "N", "N", "N", "N", "N", "N", "Al", "Al", "Al", "Al", "Al", "Al", "Al", "Al", "N", "N", "N", "N", "N", "N", "N", "N", "Al", "Al", "Al", "Al", "Al", "N", "Al", "N", "Al", "N", "Al", "N", "Al", "N", "Al", "N", "Al", "N", "Al", "N", "Al", "N", "Al", "N", "Al", "N", "Al", "N", "Al", "N", "Al", "N", "Al", "N", "Al", "N", "Al", "N", "Al", "N", "Al", "N", "Al", "N", "Al", "N", "Al", "N", "Al", "N", "Al", "N", "Al", "N", "Al", "N", "Al", "N", "Al", "N", "Al", "N", "Al", "N", "Al", "N", "Al", "N", "Al", "N", "Al", "N", "Al", "N", "Al", "N", "Al", "N", "Al", "N", "Al", "N", "Al", "N", "Al", "Al", "Al", "Al", "N", "N", "N", "N", "N", "N", "Al", "Al", "Al", "Al", "N", "N", "Al", "Al", "N", "N", "Al", "Al", "N", "N", "N", "N", "Al", "Al", "Al", "Al", "N", "N", "Sc", "Sc", "Sc", "Sc", "Sc", "Sc", "Co", "Co", "Co", "Co", "Co", "Co", "Sc", "Sc", "Sc", "Sc", "Sc", "Sc", "Co", "Co", "Co", "Co", "Co", "Co", "Sc", "Sc", "Sc", "Sc", "Sc", "Sc", "Co", "Co", "Co", "Co", "Co", "Co"], "cartesian_positions_angstrom": [[4.672, 3.31, -15.826], [1.566, 3.31, -15.826], [1.565, 6.578, -15.888], [4.67, 6.578, -15.888], [1.565, 0.007, -15.69], [4.671, 0.008, -15.69], [0.01, 8.208, -14.531], [3.116, 8.208, -14.531], [0.011, 1.635, -14.357], [3.117, 1.635, -14.357], [0.008, 5.064, -14.11], [3.114, 5.064, -14.11], [1.56, 3.081, -12.919], [4.666, 3.081, -12.919], [4.666, 6.999, -12.908], [1.56, 7.0, -12.908], [3.105, 0.079, -11.697], [6.211, 0.079, -11.697], [3.104, 7.908, -11.301], [-0.002, 7.908, -11.301], [0.001, 4.995, -11.256], [3.107, 4.995, -11.256], [3.104, 3.076, -11.154], [-0.002, 3.076, -11.154], [4.657, 0.585, -10.39], [1.551, 0.585, -10.39], [1.553, 5.586, -10.332], [4.659, 5.586, -10.333], [1.55, 7.502, -10.265], [4.656, 7.502, -10.265], [4.656, 2.459, -10.226], [1.551, 2.459, -10.226], [4.657, 9.966, -8.583], [1.551, 9.966, -8.583], [1.553, 4.985, -8.533], [4.659, 4.985, -8.533], [1.551, 8.073, -8.502], [4.657, 8.073, -8.502], [1.552, 3.087, -8.475], [4.658, 3.087, -8.475], [6.21, 0.599, -7.648], [3.104, 0.599, -7.648], [-0.0, 5.58, -7.632], [3.105, 5.58, -7.632], [3.104, 7.48, -7.614], [-0.001, 7.48, -7.614], [6.211, 2.491, -7.598], [3.105, 2.491, -7.598], [3.106, 0.016, -5.844], [3.106, 8.064, -5.826], [3.106, 4.99, -5.833], [3.106, 3.092, -5.818], [6.212, 0.016, -5.844], [6.212, 8.064, -5.826], [6.212, 4.99, -5.833], [6.212, 3.092, -5.818], [1.553, 7.475, -4.931], [1.553, 5.576, -4.931], [1.553, 2.501, -4.931], [1.553, 0.602, -4.931], [4.659, 7.475, -4.931], [4.659, 5.576, -4.931], [4.659, 2.501, -4.931], [4.659, 0.602, -4.931], [4.659, 0.014, -3.138], [4.659, 8.062, -3.138], [4.659, 4.988, -3.138], [4.659, 3.089, -3.138], [1.553, 0.014, -3.138], [1.553, 8.062, -3.138], [1.553, 4.988, -3.138], [1.553, 3.089, -3.138], [3.106, 7.475, -2.242], [3.106, 5.576, -2.242], [3.106, 2.501, -2.242], [3.106, 0.602, -2.242], [6.212, 7.475, -2.242], [6.212, 5.576, -2.242], [6.212, 2.501, -2.242], [6.212, 0.602, -2.242], [6.212, 0.014, -0.448], [6.212, 8.062, -0.448], [6.212, 4.988, -0.448], [6.212, 3.089, -0.448], [3.106, 0.014, -0.448], [3.106, 8.062, -0.448], [3.106, 4.988, -0.448], [3.106, 3.089, -0.448], [4.659, 7.475, 0.448], [4.659, 5.576, 0.448], [4.659, 2.501, 0.448], [4.659, 0.602, 0.448], [1.553, 7.475, 0.448], [1.553, 5.576, 0.448], [1.553, 2.501, 0.448], [1.553, 0.602, 0.448], [1.553, 0.014, 2.242], [1.553, 8.062, 2.242], [1.553, 4.988, 2.242], [1.553, 3.089, 2.242], [4.659, 0.014, 2.242], [4.659, 8.062, 2.242], [4.659, 4.988, 2.242], [4.659, 3.089, 2.242], [6.212, 7.475, 3.138], [6.212, 5.576, 3.138], [6.212, 2.501, 3.138], [6.212, 0.602, 3.138], [3.106, 7.475, 3.138], [3.106, 5.576, 3.138], [3.106, 2.501, 3.138], [3.106, 0.602, 3.138], [3.106, 0.014, 4.931], [3.106, 8.062, 4.931], [3.106, 4.988, 4.931], [3.106, 3.089, 4.931], [6.212, 0.014, 4.931], [6.212, 8.062, 4.931], [6.212, 4.988, 4.931], [6.212, 3.089, 4.931], [1.553, 7.481, 5.833], [1.553, 5.58, 5.815], [1.553, 2.498, 5.833], [1.553, 0.601, 5.843], [4.659, 7.481, 5.833], [4.659, 5.58, 5.815], [4.659, 2.498, 5.833], [4.659, 0.601, 5.843], [1.553, 4.99, 7.593], [4.659, 4.99, 7.593], [1.553, 9.966, 7.648], [4.659, 9.966, 7.648], [1.553, 3.086, 7.632], [4.659, 3.086, 7.632], [1.552, 8.074, 7.63], [4.658, 8.074, 7.63], [3.106, 5.601, 8.462], [-0.0, 5.601, 8.462], [3.106, 2.483, 8.535], [-0.0, 2.483, 8.535], [3.105, 7.5, 8.531], [-0.0, 7.5, 8.531], [3.106, 0.592, 8.564], [-0.0, 0.592, 8.564], [3.106, 4.985, 10.208], [6.212, 4.985, 10.208], [3.106, 3.116, 10.31], [-0.0, 3.116, 10.31], [-0.0, 9.982, 10.392], [3.106, 9.982, 10.392], [3.105, 8.054, 10.356], [-0.001, 8.054, 10.356], [1.553, 5.455, 11.17], [4.659, 5.455, 11.17], [4.659, 2.645, 11.271], [1.553, 2.645, 11.271], [4.658, 7.358, 11.267], [1.552, 7.358, 11.267], [1.553, 0.716, 11.308], [4.658, 0.716, 11.308], [3.103, 4.862, 13.04], [-0.002, 4.862, 13.04], [0.001, 1.084, 13.152], [3.107, 1.084, 13.152], [6.207, 8.051, 13.728], [3.101, 8.051, 13.728], [1.55, 3.031, 14.149], [4.656, 3.031, 14.149], [4.653, 6.35, 14.894], [1.548, 6.35, 14.894], [1.548, 9.68, 14.999], [4.653, 9.68, 14.999], [3.1, 4.694, 16.215], [6.205, 4.694, 16.215], [6.205, 1.45, 16.238], [3.099, 1.45, 16.238], [6.205, 8.029, 16.552], [3.099, 8.029, 16.552], [4.651, 6.327, 17.882], [4.651, 3.099, 17.801], [4.651, 9.758, 17.904], [1.545, 6.327, 17.882], [1.545, 3.099, 17.801], [1.545, 9.758, 17.904], [3.097, 4.735, 19.396], [3.097, 1.457, 19.335], [3.097, 8.046, 19.459], [6.203, 4.735, 19.396], [6.203, 1.457, 19.335], [6.203, 8.046, 19.459], [4.65, 6.399, 20.923], [4.65, 3.104, 20.886], [4.649, 9.727, 20.89], [1.544, 6.399, 20.923], [1.544, 3.104, 20.886], [1.543, 9.727, 20.89]]}}], "notes_on_the_results": {"notes": ["the search could add or remove atoms at the chemical potentials given, as if from a reservoir, and the interface energy includes what that gained; had the two crystals been their only source, with pure elements left over, the same cells would give 2.23 J/m², or less if those elements reacted in turn"]}, "run_times": ["structure search with the learned potential PET-MAD (196 atoms): 688 s on 16 vCPUs (Intel Xeon).", "r²SCAN relaxation in our DFT code (196 atoms): 402 s on 16 vCPUs (Intel Xeon).", "r²SCAN single point in our DFT code (196 atoms): 3,216 s on 16 vCPUs (Intel Xeon)."]}